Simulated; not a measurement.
{"fragment": "Cl", "formula": "Cl", "covered_by": "Si*, 18 in the cell, or 13.2 a nm²", "face": "C54-TiSi₂(111)", "about": "Part of a network of reactions for the thermal atomic layer deposition of TiSi2 on itself. The slab was cut from the crystal at rev-vdW-DF2's lattice (a = 4.805, b = 8.267, c = 8.541 Å), and is 6.9 Å thick, with its lowest 42% of atoms held and Si outermost. In rev-vdW-DF2 it had the lowest surface energy of 26 endings of 9 low-index faces that aren't polar, each in its smallest cell, at chemical potentials midway between those of the film's equilibria with its two neighbouring solids. In rev-vdW-DF2's tests of this slab with Cl, CO and an adatom, a finer k-mesh than the energies' moved an energy of adsorption by up to 0.01 eV (1.1%), a wider cell (where the site was the same) by 0.006 eV (0.5%), and more held layers by 0.04 eV (3.5%), where the percentages are of those energies' mean size. The film is taken to be this form of the crystal, though it may grow in another, or be amorphous.", "method": "Plane-wave PAW DFT in our DFT code. rev-vdW-DF2 made the structures and vibrations, from starts that learned potentials proposed, and r²SCAN+rVV10, optB88-vdW and RPBE are single points on those structures. optB88-vdW is close kin to rev-vdW-DF2, so their agreement shows little. RPBE has no dispersion, so it binds large fragments too weakly, to the slab and to each other. A star marks what is adsorbed. Energies are electronic, with no zero-point energy unless they say so. PET-MAD ran with D3 dispersion. The slab is Ti24Si48, with its lowest 30 atoms held, in a cell of 1.36 nm² by 25 Å, with a dipole correction. Its k-mesh is 2×2 shifted for structures and 3×3 for energies, which are extrapolated from a Gaussian smearing of 0.2 eV. Each energy had a search for lower electronic states. rev-vdW-DF2's also tested for a magnet, and the other methods have spin only where it found one. In a bond or a structure the slab's atoms are marked (s) and the layer's (l), and z is from the slab's highest atom under the layer alone. Atoms count as bonded within 1.22 times the sum of their covalent radii plus 0.1 Å, and hollows of different stacking aren't told apart. Wavenumbers are with the slab held still, so by the reduced mass the stretch of a bond to one of its atoms is too low, by up to about half where that atom is much the lighter. The layer is held still too, so the stretch of a heavy atom's bond to one of its light atoms can be several times too low. The layer serves as the surface. Its atoms stay near their places in the lowest arrangement found in which all touch the slab, and none of the slab's moves by over about 1.8 Å. Each energy is taken against that layer alone. Whatever the equation names is added to the whole layer. Whether such a layer would form, or last at a process's temperature, isn't tested here.", "the_layer_alone_in_rev-vdW-DF2": {"copies_by_their_bonds": {"Si to 4 Si and 2 Ti": 6, "Si to 2 Si and 1 Ti": 6, "Si to 3 Si and 1 Ti": 3, "Si to 1 Si": 3}, "contacts_of_bonding_length_between_copies": {"Si–Si": 27}, "it_rebuilds_the_face": "It moves atoms of the slab by up to about 1.1 Å."}, "known_errors": ["Against 9 binding energies of H, O and small molecules on Ru, Rh and Ir, derived from measurements, the mean absolute error was 0.33 eV (29% of the mean size) in rev-vdW-DF2, 0.49 (43%) in r²SCAN+rVV10, 0.33 (29%) in optB88-vdW and 0.29 (25%) in RPBE. In rev-vdW-DF2, all of them were too strong. RPBE's error is mostly that of NH₃ and two alkanes, which it binds too weakly or not at all. In rev-vdW-DF2, 7 differences between them of over 0.2 eV (0.61 on average) were 25% off, and 100% had the right sign. So rev-vdW-DF2 missed our pass mark (0.2 eV and 25%, with differences under 50% off and 85% right in sign). Trends between faces are barely tested. No measured case had a halogen, a precursor or a large ligand, or was on Mo or a compound.", "That check is of clean faces. Among spectators only two values were checked, water's binding among O on Ru and CO's barrier to burning among O on Rh (with 0.44 of a layer, against the measured 0.5), and the mean absolute error was 0.18 eV (20% of the mean size) in rev-vdW-DF2, 0.33 (37%) in r²SCAN+rVV10, 0.18 (21%) in optB88-vdW and 0.27 (30%) in RPBE. These are too few for a pass.", "A lower arrangement may exist. A fragment that is no step's reactant has seldom had such a start.", "Of 161 random states and tops on covered faces, a search twice as long from another seed found one lower by over 0.1 eV for 29 (18%), by 1.12 eV at most, and only a higher one for 25. It found one for 1 of the 2 that had none.", "In 14 random cases with no spin in the narrower cells, VASP's r²SCAN+rVV10 gave the saddles' heights over their two ends within 0.008 eV of this program's on average (1.0% of their mean size), and 0.04 eV at worst."], "search": "The learned potential PET-MAD relaxed 32 starts. Another learned potential relaxed the lowest again, with more starts. DFT relaxed 2 of the proposed structures.", "reaction": "Cl(g) → Cl*", "its_energy_eV": {"covered": {"rev-vdW-DF2": -3.38, "r²SCAN+rVV10": -3.7, "optB88-vdW": -3.48, "RPBE": -2.99, "range": "0.71 eV, 21% of their mean size (0.32 eV without RPBE)", "signs": "agree"}, "clean": {"rev-vdW-DF2": -3.3, "r²SCAN+rVV10": -3.32, "optB88-vdW": -3.25, "RPBE": -2.87}}, "rise_from_the_clean_face_eV": {"rev-vdW-DF2": -0.09, "r²SCAN+rVV10": -0.39, "optB88-vdW": -0.22, "RPBE": -0.12, "range": "0.30 eV, 146% of their mean size (0.30 eV without RPBE)", "signs": "agree"}, "in_rev-vdW-DF2": {"bonded": "Cl to 1 Si", "bonded_on_the_clean_face": "Cl to 1 Si and 1 Ti", "bonds_to_the_slab_Å": {"Cl1–Si(l)": [2.1]}, "bader_charge_e": -0.74, "work_function_eV": {"the_layer_alone": 4.98, "with_it": 4.86}, "structure_Å": "Cl1 0.00 0.00 3.69; Si(l) 0.45 0.90 1.84"}, "doubts": ["Some of these results are doubtful; see the notes after them."], "notes_on_the_results": {"doubts": ["Cl* moves distant atoms of the slab or the layer by up to 0.51 Å, so its energy may include a change of the face itself.", "In rev-vdW-DF2 1 of 2 starts of Cl* didn't stay as they were. The lowest of those moved an atom of the surface by 1.8 Å, 0.28 eV below the given state, which may be short-lived."]}, "run_times": ["a search for a fragment's layers with the learned potential PET-MAD (102 atoms): 2,171 s on 16 vCPUs (AMD EPYC).", "anneals by molecular dynamics, and relaxations with a learned potential, and not DFT (90 atoms): 84 s on one shared H100.", "relaxations with a learned potential, and not DFT, 2 runs (90 to 91 atoms): 1 to 6 s each on one shared H100.", "rev-vdW-DF2 relaxation of a slab in our DFT code, 7 runs (90 to 91 atoms): 55 to 599 s each on 16 vCPUs (AMD EPYC, Intel Xeon).", "rev-vdW-DF2 single point on a slab in our DFT code, with a search for lower electronic states, 4 runs (90 to 91 atoms): 19 to 368 s each on 16 vCPUs (AMD EPYC, Intel Xeon).", "a search for a fragment's poses with the learned potential PET-MAD (91 atoms): 165 s on 16 vCPUs (Intel Xeon).", "r²SCAN+rVV10 single point on a slab in our DFT code, with a search for lower electronic states, 2 runs (90 to 91 atoms): 135 to 379 s each on 16 vCPUs (AMD EPYC, Intel Xeon).", "optB88-vdW single point on a slab in our DFT code, with a search for lower electronic states, 2 runs (90 to 91 atoms): 33 to 87 s each on 16 vCPUs (AMD EPYC, Intel Xeon).", "RPBE single point on a slab in our DFT code, with a search for lower electronic states, 2 runs (90 to 91 atoms): 43 to 45 s each on 16 vCPUs (Intel Xeon).", "rev-vdW-DF2 force constants of an adsorbate by finite differences in our DFT code (91 atoms): 84 s on 16 vCPUs (AMD EPYC)."]}